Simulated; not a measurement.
{"material": "amorphous Hf₀.₇P₀.₃O₂.₁₅ on GaN", "family": "amorphous insulators on GaN and silicon carbide", "design": {"channel": "GaN", "host": "Hf", "guest": "P", "share": 0.3, "nitrogen": 0}, "what": "one periodic stack of amorphous Hf₀.₇P₀.₃O₂.₁₅ and GaN(0001), with two interfaces", "formula": "Ga120Hf24H18N120O82P10", "method": "Quenched from the melt with the learned potential PET-MAD, and partly relaxed in r²SCAN with the channel's inner planes held. The barriers use this stack's line-up, HSE06 edges for the channel, and dielectric-dependent PBE0 edges for the vibrating glass. The channel is two mirrored halves, whose backs are capped with hydrogen and face each other across a gap.", "check_against_measurements": {"summary": "Barriers for holes were compared with 18 photoemission values from three groups, mostly of simple oxides on GaN. A change of insulator within one group's values was 0.63 eV off, against 1.03 eV for predicting no change, but among the metal oxides alone it was hardly better than predicting no change. Barriers for electrons failed the same check (1.6 eV off, no better than no change), and oxynitrides, the interface's own dipole and the other properties are unchecked.", "properties": {"barrier for holes": {"bar": "missed, with an error in a change of 0.63 eV, where 0.5 was allowed and predicting no change gives 1.03", "least_change_taken_as_resolved": "0.65 eV"}}, "failed": {"barrier for electrons": "an error in a change of 1.63 eV, against a bar of 0.50 and 1.60 for predicting no change"}}, "known_limit": "Against 12 measured cases on GaN and SiC, ten of this method's conduction edges were within about 0.8 eV, as often high as low. MgO's was about 3 eV too low, and that of an oxide of Al and Ti 1.5 eV too high. So a change in the barrier for electrons between insulators was no better than predicting none.", "caveats": ["By our own rule, a cell is partly crystallised if its cations' strongest Bragg peak is over half a perfect crystal's. Glassy ones have 0.15 to 0.4 of it, and some lie between.", "The hybrid's gaps of these glasses can miss those of real films by about 2 eV either way. Silica's is 9.9 eV against a measured 8.9 (Afanas'ev and Stesmans, 2000), and MgO's barriers on GaN are 2.3 eV for holes and 0.1 for electrons, against a measured 1.2 and 2.8 (Supardan and colleagues, 2019)."], "against_photoemission": "This very pair wasn't compared. In the check's HfO₂ on GaN, the barrier for holes is 0.31 eV above the median of 2 series of measurements (whose values span 1.3 eV). This design may miss by another amount.", "quench_ps": 13.8, "partly_crystallised": false, "strongest_bragg_peak_of_the_cations": 0.233, "barriers_ev": {"electrons": 3.242, "holes": 0.821}, "r2scan_gap_at_one_k_point_ev": 2.124, "largest_force_left_ev_angstrom": 0.096, "structure_from_learned_potential": {"lattice_angstrom": [[9.567, 5.524, 0.0], [-9.567, 5.524, 0.0], [0.0, 0.0, 45.48]], "sites_fractional": [["Ga", 0.001, 0.503, 0.614], ["Ga", 0.1605, 0.8282, 0.6194], ["Ga", 0.9981, 0.0006, 0.6168], ["Ga", 0.1723, 0.3389, 0.6199], ["Ga", 0.3292, 0.6651, 0.6173], ["Ga", 0.3363, 0.1666, 0.6176], ["Ga", 0.4994, 0.502, 0.615], ["Ga", 0.6676, 0.8335, 0.616], ["Ga", 0.5003, 0.9981, 0.6182], ["Ga", 0.6674, 0.3323, 0.6112], ["Ga", 0.8319, 0.6627, 0.6166], ["Ga", 0.8329, 0.1644, 0.6154], ["N", 0.1644, 0.669, 0.6016], ["N", 0.3309, 0.9967, 0.6048], ["N", 0.1685, 0.1687, 0.605], ["N", 0.3311, 0.5006, 0.6019], ["N", 0.4992, 0.832, 0.6037], ["N", 0.4992, 0.3322, 0.602], ["N", 0.6694, 0.6683, 0.6026], ["N", 0.8337, 0.0008, 0.6015], ["N", 0.6665, 0.163, 0.6017], ["N", 0.8344, 0.501, 0.6004], ["N", 0.9962, 0.8335, 0.6036], ["N", 0.0015, 0.3327, 0.6042], ["Ga", 0.167, 0.6679, 0.5595], ["Ga", 0.3326, 0.999, 0.5609], ["Ga", 0.167, 0.1675, 0.5608], ["Ga", 0.3322, 0.5001, 0.5598], ["Ga", 0.4995, 0.8329, 0.5604], ["Ga", 0.4988, 0.333, 0.5591], ["Ga", 0.6675, 0.6671, 0.5597], ["Ga", 0.8335, 0.9998, 0.5592], ["Ga", 0.6665, 0.1648, 0.559], ["Ga", 0.8343, 0.5012, 0.5583], ["Ga", 0.9999, 0.8333, 0.5604], ["Ga", 0.001, 0.3331, 0.5602], ["N", 0.0, 0.5, 0.5457], ["N", 0.1667, 0.8333, 0.5457], ["N", 0.0, 0.0, 0.5457], ["N", 0.1667, 0.3333, 0.5457], ["N", 0.3333, 0.6667, 0.5457], ["N", 0.3333, 0.1667, 0.5457], ["N", 0.5, 0.5, 0.5457], ["N", 0.6667, 0.8333, 0.5457], ["N", 0.5, 0.0, 0.5457], ["N", 0.6667, 0.3333, 0.5457], ["N", 0.8333, 0.6667, 0.5457], ["N", 0.8333, 0.1667, 0.5457], ["Ga", 0.0, 0.5, 0.5027], ["Ga", 0.1667, 0.8333, 0.5027], ["Ga", 0.0, 0.0, 0.5027], ["Ga", 0.1667, 0.3333, 0.5027], ["Ga", 0.3333, 0.6667, 0.5027], ["Ga", 0.3333, 0.1667, 0.5027], ["Ga", 0.5, 0.5, 0.5027], ["Ga", 0.6667, 0.8333, 0.5027], ["Ga", 0.5, 0.0, 0.5027], ["Ga", 0.6667, 0.3333, 0.5027], ["Ga", 0.8333, 0.6667, 0.5027], ["Ga", 0.8333, 0.1667, 0.5027], ["N", 0.1667, 0.6667, 0.4886], ["N", 0.3333, 1.0, 0.4886], ["N", 0.1667, 0.1667, 0.4886], ["N", 0.3333, 0.5, 0.4886], ["N", 0.5, 0.8333, 0.4886], ["N", 0.5, 0.3333, 0.4886], ["N", 0.6667, 0.6667, 0.4886], ["N", 0.8333, 1.0, 0.4886], ["N", 0.6667, 0.1667, 0.4886], ["N", 0.8333, 0.5, 0.4886], ["N", 0.0, 0.8333, 0.4886], ["N", 1.0, 0.3333, 0.4886], ["Ga", 0.1667, 0.6667, 0.4456], ["Ga", 0.3333, 1.0, 0.4456], ["Ga", 0.1667, 0.1667, 0.4456], ["Ga", 0.3333, 0.5, 0.4456], ["Ga", 0.5, 0.8333, 0.4456], ["Ga", 0.5, 0.3333, 0.4456], ["Ga", 0.6667, 0.6667, 0.4456], ["Ga", 0.8333, 1.0, 0.4456], ["Ga", 0.6667, 0.1667, 0.4456], ["Ga", 0.8333, 0.5, 0.4456], ["Ga", 0.0, 0.8333, 0.4456], ["Ga", 1.0, 0.3333, 0.4456], ["N", 0.0, 0.5, 0.4315], ["N", 0.1667, 0.8333, 0.4315], ["N", 0.0, 0.0, 0.4315], ["N", 0.1667, 0.3333, 0.4315], ["N", 0.3333, 0.6667, 0.4315], ["N", 0.3333, 0.1667, 0.4315], ["N", 0.5, 0.5, 0.4315], ["N", 0.6667, 0.8333, 0.4315], ["N", 0.5, 0.0, 0.4315], ["N", 0.6667, 0.3333, 0.4315], ["N", 0.8333, 0.6667, 0.4315], ["N", 0.8333, 0.1667, 0.4315], ["Ga", 0.0, 0.5, 0.3885], ["Ga", 0.1667, 0.8333, 0.3885], ["Ga", 0.0, 0.0, 0.3885], ["Ga", 0.1667, 0.3333, 0.3885], ["Ga", 0.3333, 0.6667, 0.3885], ["Ga", 0.3333, 0.1667, 0.3885], ["Ga", 0.5, 0.5, 0.3885], ["Ga", 0.6667, 0.8333, 0.3885], ["Ga", 0.5, 0.0, 0.3885], ["Ga", 0.6667, 0.3333, 0.3885], ["Ga", 0.8333, 0.6667, 0.3885], ["Ga", 0.8333, 0.1667, 0.3885], ["N", 0.1667, 0.6667, 0.3744], ["N", 0.3333, 1.0, 0.3744], ["N", 0.1667, 0.1667, 0.3744], ["N", 0.3333, 0.5, 0.3744], ["N", 0.5, 0.8333, 0.3744], ["N", 0.5, 0.3333, 0.3744], ["N", 0.6667, 0.6667, 0.3744], ["N", 0.8333, 1.0, 0.3744], ["N", 0.6667, 0.1667, 0.3744], ["N", 0.8333, 0.5, 0.3744], ["N", 0.0, 0.8333, 0.3744], ["N", 1.0, 0.3333, 0.3744], ["H", 0.3333, 1.0, 0.352], ["H", 0.1667, 0.1667, 0.352], ["H", 0.3333, 0.5, 0.352], ["H", 0.5, 0.8333, 0.352], ["H", 0.6667, 0.6667, 0.352], ["H", 0.6667, 0.1667, 0.352], ["H", 0.8333, 0.5, 0.352], ["H", 0.0, 0.8333, 0.352], ["H", 1.0, 0.3333, 0.352], ["Ga", 0.9972, 0.499, 0.0008], ["Ga", 0.1641, 0.8319, 0.001], ["Ga", 0.0062, 0.0014, 0.0003], ["Ga", 0.164, 0.3292, 0.0005], ["Ga", 0.3353, 0.6702, 0.9991], ["Ga", 0.3327, 0.1721, 0.9993], ["Ga", 0.4987, 0.5037, 0.0068], ["Ga", 0.6651, 0.842, 0.998], ["Ga", 0.4909, 0.998, 0.9996], ["Ga", 0.6681, 0.3353, 0.0016], ["Ga", 0.8344, 0.6721, 0.9985], ["Ga", 0.8325, 0.1672, 0.0003], ["N", 0.1654, 0.6646, 0.0135], ["N", 0.3289, 0.0033, 0.0138], ["N", 0.1693, 0.1674, 0.0158], ["N", 0.3304, 0.5006, 0.0141], ["N", 0.4985, 0.8379, 0.0146], ["N", 0.5022, 0.337, 0.0142], ["N", 0.6658, 0.6727, 0.0128], ["N", 0.8373, 0.0025, 0.0129], ["N", 0.6609, 0.1638, 0.0136], ["N", 0.8315, 0.5041, 0.0141], ["N", 0.9996, 0.8321, 0.015], ["N", 0.9991, 0.3338, 0.0144], ["Ga", 0.1667, 0.6663, 0.0568], ["Ga", 0.3328, 0.0005, 0.057], ["Ga", 0.167, 0.1663, 0.0576], ["Ga", 0.3311, 0.5001, 0.0577], ["Ga", 0.5001, 0.8342, 0.0569], ["Ga", 0.4999, 0.3321, 0.058], ["Ga", 0.6688, 0.6697, 0.0571], ["Ga", 0.8343, 0.0005, 0.0564], ["Ga", 0.6656, 0.1652, 0.057], ["Ga", 0.8337, 0.5014, 0.0571], ["Ga", 0.0004, 0.8335, 0.0573], ["Ga", 0.9999, 0.3332, 0.0572], ["N", 0.0, 0.5, 0.0712], ["N", 0.1667, 0.8333, 0.0712], ["N", 0.0, 0.0, 0.0712], ["N", 0.1667, 0.3333, 0.0712], ["N", 0.3333, 0.6667, 0.0712], ["N", 0.3333, 0.1667, 0.0712], ["N", 0.5, 0.5, 0.0712], ["N", 0.6667, 0.8333, 0.0712], ["N", 0.5, 0.0, 0.0712], ["N", 0.6667, 0.3333, 0.0712], ["N", 0.8333, 0.6667, 0.0712], ["N", 0.8333, 0.1667, 0.0712], ["Ga", 0.0, 0.5, 0.1142], ["Ga", 0.1667, 0.8333, 0.1142], ["Ga", 0.0, 0.0, 0.1142], ["Ga", 0.1667, 0.3333, 0.1142], ["Ga", 0.3333, 0.6667, 0.1142], ["Ga", 0.3333, 0.1667, 0.1142], ["Ga", 0.5, 0.5, 0.1142], ["Ga", 0.6667, 0.8333, 0.1142], ["Ga", 0.5, 0.0, 0.1142], ["Ga", 0.6667, 0.3333, 0.1142], ["Ga", 0.8333, 0.6667, 0.1142], ["Ga", 0.8333, 0.1667, 0.1142], ["N", 0.1667, 0.6667, 0.1283], ["N", 0.3333, 1.0, 0.1283], ["N", 0.1667, 0.1667, 0.1283], ["N", 0.3333, 0.5, 0.1283], ["N", 0.5, 0.8333, 0.1283], ["N", 0.5, 0.3333, 0.1283], ["N", 0.6667, 0.6667, 0.1283], ["N", 0.8333, 1.0, 0.1283], ["N", 0.6667, 0.1667, 0.1283], ["N", 0.8333, 0.5, 0.1283], ["N", 0.0, 0.8333, 0.1283], ["N", 1.0, 0.3333, 0.1283], ["Ga", 0.1667, 0.6667, 0.1713], ["Ga", 0.3333, 1.0, 0.1713], ["Ga", 0.1667, 0.1667, 0.1713], ["Ga", 0.3333, 0.5, 0.1713], ["Ga", 0.5, 0.8333, 0.1713], ["Ga", 0.5, 0.3333, 0.1713], ["Ga", 0.6667, 0.6667, 0.1713], ["Ga", 0.8333, 1.0, 0.1713], ["Ga", 0.6667, 0.1667, 0.1713], ["Ga", 0.8333, 0.5, 0.1713], ["Ga", 0.0, 0.8333, 0.1713], ["Ga", 1.0, 0.3333, 0.1713], ["N", 0.0, 0.5, 0.1854], ["N", 0.1667, 0.8333, 0.1854], ["N", 0.0, 0.0, 0.1854], ["N", 0.1667, 0.3333, 0.1854], ["N", 0.3333, 0.6667, 0.1854], ["N", 0.3333, 0.1667, 0.1854], ["N", 0.5, 0.5, 0.1854], ["N", 0.6667, 0.8333, 0.1854], ["N", 0.5, 0.0, 0.1854], ["N", 0.6667, 0.3333, 0.1854], ["N", 0.8333, 0.6667, 0.1854], ["N", 0.8333, 0.1667, 0.1854], ["Ga", 0.0, 0.5, 0.2284], ["Ga", 0.1667, 0.8333, 0.2284], ["Ga", 0.0, 0.0, 0.2284], ["Ga", 0.1667, 0.3333, 0.2284], ["Ga", 0.3333, 0.6667, 0.2284], ["Ga", 0.3333, 0.1667, 0.2284], ["Ga", 0.5, 0.5, 0.2284], ["Ga", 0.6667, 0.8333, 0.2284], ["Ga", 0.5, 0.0, 0.2284], ["Ga", 0.6667, 0.3333, 0.2284], ["Ga", 0.8333, 0.6667, 0.2284], ["Ga", 0.8333, 0.1667, 0.2284], ["N", 0.1667, 0.6667, 0.2425], ["N", 0.3333, 1.0, 0.2425], ["N", 0.1667, 0.1667, 0.2425], ["N", 0.3333, 0.5, 0.2425], ["N", 0.5, 0.8333, 0.2425], ["N", 0.5, 0.3333, 0.2425], ["N", 0.6667, 0.6667, 0.2425], ["N", 0.8333, 1.0, 0.2425], ["N", 0.6667, 0.1667, 0.2425], ["N", 0.8333, 0.5, 0.2425], ["N", 0.0, 0.8333, 0.2425], ["N", 1.0, 0.3333, 0.2425], ["H", 0.3333, 1.0, 0.2649], ["H", 0.1667, 0.1667, 0.2649], ["H", 0.3333, 0.5, 0.2649], ["H", 0.5, 0.8333, 0.2649], ["H", 0.6667, 0.6667, 0.2649], ["H", 0.6667, 0.1667, 0.2649], ["H", 0.8333, 0.5, 0.2649], ["H", 0.0, 0.8333, 0.2649], ["H", 1.0, 0.3333, 0.2649], ["O", 0.1399, 0.6528, 0.7126], ["O", 0.5525, 0.4965, 0.7097], ["O", 0.918, 0.208, 0.808], ["O", 0.9264, 0.994, 0.8398], ["O", 0.9952, 0.6838, 0.9063], ["O", 0.8149, 0.3784, 0.8595], ["P", 0.8268, 0.4785, 0.6678], ["Hf", 0.9931, 0.8262, 0.9314], ["O", 0.2881, 0.9985, 0.6959], ["Hf", 0.7646, 0.0075, 0.8104], ["O", 0.8212, 0.1302, 0.6588], ["O", 0.3695, 0.6916, 0.9606], ["Hf", 0.4426, 0.1158, 0.8278], ["O", 0.4125, 0.0286, 0.7537], ["O", 0.7376, 0.7377, 0.8945], ["O", 0.149, 0.8939, 0.7496], ["O", 0.8674, 0.6639, 0.8525], ["Hf", 0.5097, 0.2852, 0.926], ["O", 0.3077, 0.5258, 0.7106], ["P", 0.8287, 0.649, 0.8201], ["O", 0.9459, 0.8134, 0.7128], ["O", 0.9502, 0.6171, 0.7522], ["O", 0.3632, 0.1981, 0.6585], ["Hf", 0.134, 0.3509, 0.8081], ["O", 0.6843, 0.3311, 0.9592], ["Hf", 0.3582, 0.3184, 0.8591], ["O", 0.8505, 0.7109, 0.9597], ["O", 0.621, 0.4937, 0.9163], ["O", 0.2809, 0.6532, 0.6551], ["O", 0.3523, 0.4278, 0.8229], ["Hf", 0.9986, 0.4697, 0.7456], ["O", 0.2387, 0.9956, 0.9236], ["O", 0.5197, 0.2086, 0.7], ["O", 0.1649, 0.2936, 0.9624], ["O", 0.9512, 0.467, 0.9606], ["O", 0.6881, 0.6399, 0.815], ["O", 0.4349, 0.9908, 0.9583], ["O", 0.265, 0.9981, 0.7972], ["O", 0.3084, 0.2318, 0.7081], ["O", 0.4172, 0.9354, 0.8377], ["P", 0.2994, 0.9126, 0.9386], ["Hf", 0.3711, 0.6137, 0.7543], ["O", 0.1098, 0.8026, 0.6575], ["O", 0.6579, 0.8839, 0.9599], ["O", 0.5907, 0.3681, 0.7507], ["P", 0.0559, 0.3063, 0.8812], ["O", 0.511, 0.2812, 0.8534], ["Hf", 0.9837, 0.577, 0.8714], ["O", 0.8024, 0.4334, 0.6991], ["O", 0.5237, 0.7842, 0.7363], ["O", 0.368, 0.662, 0.8526], ["O", 0.8261, 0.3275, 0.7669], ["O", 0.4508, 0.4888, 0.759], ["Hf", 0.1138, 0.8134, 0.6999], ["Hf", 0.9083, 0.7627, 0.7544], ["O", 0.9457, 0.7873, 0.8029], ["O", 0.9687, 0.0139, 0.6575], ["P", 0.2761, 0.9242, 0.7686], ["Hf", 0.8251, 0.3335, 0.8161], ["O", 0.3682, 0.2186, 0.9594], ["Hf", 0.1739, 0.1682, 0.9344], ["O", 0.6796, 0.1124, 0.7226], ["O", 0.5475, 0.1618, 0.9034], ["O", 0.816, 0.923, 0.7729], ["O", 0.1302, 0.7171, 0.8469], ["O", 0.9702, 0.4944, 0.6562], ["O", 0.1417, 0.2985, 0.8548], ["Hf", 0.5112, 0.6433, 0.8306], ["O", 0.0595, 0.0015, 0.9621], ["P", 0.8304, 0.9946, 0.6696], ["O", 0.6563, 0.0348, 0.7769], ["O", 0.8202, 0.9894, 0.7026], ["O", 0.8131, 0.6009, 0.6567], ["O", 0.7044, 0.8653, 0.6562], ["O", 0.0667, 0.4476, 0.8827], ["O", 0.1101, 0.2748, 0.9086], ["O", 0.5264, 0.5347, 0.8699], ["O", 0.7129, 0.339, 0.6516], ["Hf", 0.0878, 0.0098, 0.8174], ["O", 0.8221, 0.333, 0.9155], ["O", 0.4939, 0.5106, 0.6538], ["O", 0.6636, 0.8519, 0.8412], ["O", 0.17, 0.8138, 0.9591], ["O", 0.704, 0.633, 0.7511], ["P", 0.5993, 0.602, 0.8996], ["O", 0.2541, 0.1152, 0.8435], ["Hf", 0.8169, 0.9415, 0.8791], ["P", 0.3666, 0.1533, 0.691], ["O", 0.8206, 0.2018, 0.9604], ["O", 0.827, 0.5219, 0.8069], ["O", 0.6714, 0.9785, 0.8977], ["O", 0.9042, 0.1803, 0.8773], ["O", 0.0011, 0.3717, 0.7106], ["Hf", 0.7011, 0.9504, 0.7417], ["O", 0.1652, 0.4698, 0.7679], ["O", 0.1895, 0.3668, 0.6605], ["O", 0.5021, 0.6391, 0.9161], ["O", 0.0408, 0.4597, 0.8198], ["O", 0.2724, 0.7894, 0.7784], ["Hf", 0.668, 0.1739, 0.6824], ["O", 0.3399, 0.8384, 0.916], ["O", 0.5339, 0.0323, 0.6575], ["O", 0.424, 0.6852, 0.7962], ["O", 0.1227, 0.1677, 0.7949], ["O", 0.3467, 0.2753, 0.9038], ["Hf", 0.3711, 0.4173, 0.6857], ["P", 0.8263, 0.3343, 0.9484], ["Hf", 0.2931, 0.7447, 0.8259], ["O", 0.6919, 0.1299, 0.8379], ["Hf", 0.1526, 0.5166, 0.684], ["O", 0.9771, 0.9746, 0.9067], ["P", 0.5769, 0.4936, 0.7425], ["Hf", 0.7116, 0.1803, 0.8814], ["O", 0.5923, 0.2272, 0.7992], ["Hf", 0.5062, 0.8117, 0.9316], ["Hf", 0.6178, 0.2, 0.7572]]}, "structure_after_r2scan": {"lattice_angstrom": [[9.567, 5.524, 0.0], [-9.567, 5.524, 0.0], [0.0, 0.0, 45.48]], "sites_fractional": [["Ga", 0.0018, 0.5026, 0.6145], ["Ga", 0.1612, 0.8273, 0.6197], ["Ga", 0.9991, 0.0001, 0.6168], ["Ga", 0.1731, 0.3378, 0.6199], ["Ga", 0.3296, 0.6642, 0.6177], ["Ga", 0.3368, 0.1658, 0.6178], ["Ga", 0.4998, 0.5012, 0.6155], ["Ga", 0.6682, 0.8327, 0.6161], ["Ga", 0.5012, 0.9978, 0.6185], ["Ga", 0.6683, 0.332, 0.6117], ["Ga", 0.8326, 0.6625, 0.6171], ["Ga", 0.8337, 0.1636, 0.6157], ["N", 0.1648, 0.6681, 0.6017], ["N", 0.3319, 0.9962, 0.6049], ["N", 0.1694, 0.1677, 0.6048], ["N", 0.3321, 0.4999, 0.602], ["N", 0.4999, 0.8315, 0.6039], ["N", 0.5, 0.3313, 0.6022], ["N", 0.6699, 0.6675, 0.6028], ["N", 0.8345, 0.0004, 0.6015], ["N", 0.6677, 0.1631, 0.6019], ["N", 0.835, 0.5005, 0.6006], ["N", 0.9968, 0.8327, 0.6037], ["N", 0.0021, 0.3324, 0.6043], ["Ga", 0.1671, 0.6679, 0.5597], ["Ga", 0.3327, 0.9989, 0.5611], ["Ga", 0.1672, 0.1676, 0.5609], ["Ga", 0.3324, 0.5001, 0.56], ["Ga", 0.4995, 0.8328, 0.5606], ["Ga", 0.4989, 0.333, 0.5594], ["Ga", 0.6676, 0.667, 0.5599], ["Ga", 0.8336, 0.9998, 0.5593], ["Ga", 0.6666, 0.1649, 0.5593], ["Ga", 0.8344, 0.5013, 0.5586], ["Ga", 0.9998, 0.8331, 0.5606], ["Ga", 0.0011, 0.3332, 0.5604], ["N", 0.0, 0.5, 0.5457], ["N", 0.1667, 0.8333, 0.5457], ["N", 0.0, 0.0, 0.5457], ["N", 0.1667, 0.3333, 0.5457], ["N", 0.3333, 0.6667, 0.5457], ["N", 0.3333, 0.1667, 0.5457], ["N", 0.5, 0.5, 0.5457], ["N", 0.6667, 0.8333, 0.5457], ["N", 0.5, 0.0, 0.5457], ["N", 0.6667, 0.3333, 0.5457], ["N", 0.8333, 0.6667, 0.5457], ["N", 0.8333, 0.1667, 0.5457], ["Ga", 0.0, 0.5, 0.5027], ["Ga", 0.1667, 0.8333, 0.5027], ["Ga", 0.0, 0.0, 0.5027], ["Ga", 0.1667, 0.3333, 0.5027], ["Ga", 0.3333, 0.6667, 0.5027], ["Ga", 0.3333, 0.1667, 0.5027], ["Ga", 0.5, 0.5, 0.5027], ["Ga", 0.6667, 0.8333, 0.5027], ["Ga", 0.5, 0.0, 0.5027], ["Ga", 0.6667, 0.3333, 0.5027], ["Ga", 0.8333, 0.6667, 0.5027], ["Ga", 0.8333, 0.1667, 0.5027], ["N", 0.1667, 0.6667, 0.4886], ["N", 0.3333, 1.0, 0.4886], ["N", 0.1667, 0.1667, 0.4886], ["N", 0.3333, 0.5, 0.4886], ["N", 0.5, 0.8333, 0.4886], ["N", 0.5, 0.3333, 0.4886], ["N", 0.6667, 0.6667, 0.4886], ["N", 0.8333, 1.0, 0.4886], ["N", 0.6667, 0.1667, 0.4886], ["N", 0.8333, 0.5, 0.4886], ["N", 0.0, 0.8333, 0.4886], ["N", 1.0, 0.3333, 0.4886], ["Ga", 0.1667, 0.6667, 0.4456], ["Ga", 0.3333, 1.0, 0.4456], ["Ga", 0.1667, 0.1667, 0.4456], ["Ga", 0.3333, 0.5, 0.4456], ["Ga", 0.5, 0.8333, 0.4456], ["Ga", 0.5, 0.3333, 0.4456], ["Ga", 0.6667, 0.6667, 0.4456], ["Ga", 0.8333, 1.0, 0.4456], ["Ga", 0.6667, 0.1667, 0.4456], ["Ga", 0.8333, 0.5, 0.4456], ["Ga", 0.0, 0.8333, 0.4456], ["Ga", 1.0, 0.3333, 0.4456], ["N", 0.0, 0.5, 0.4315], ["N", 0.1667, 0.8333, 0.4315], ["N", 0.0, 0.0, 0.4315], ["N", 0.1667, 0.3333, 0.4315], ["N", 0.3333, 0.6667, 0.4315], ["N", 0.3333, 0.1667, 0.4315], ["N", 0.5, 0.5, 0.4315], ["N", 0.6667, 0.8333, 0.4315], ["N", 0.5, 0.0, 0.4315], ["N", 0.6667, 0.3333, 0.4315], ["N", 0.8333, 0.6667, 0.4315], ["N", 0.8333, 0.1667, 0.4315], ["Ga", 0.0, 0.5, 0.3885], ["Ga", 0.1667, 0.8333, 0.3885], ["Ga", 0.0, 0.0, 0.3885], ["Ga", 0.1667, 0.3333, 0.3885], ["Ga", 0.3333, 0.6667, 0.3885], ["Ga", 0.3333, 0.1667, 0.3885], ["Ga", 0.5, 0.5, 0.3885], ["Ga", 0.6667, 0.8333, 0.3885], ["Ga", 0.5, 0.0, 0.3885], ["Ga", 0.6667, 0.3333, 0.3885], ["Ga", 0.8333, 0.6667, 0.3885], ["Ga", 0.8333, 0.1667, 0.3885], ["N", 0.1667, 0.6667, 0.3744], ["N", 0.3333, 1.0, 0.3744], ["N", 0.1667, 0.1667, 0.3744], ["N", 0.3333, 0.5, 0.3744], ["N", 0.5, 0.8333, 0.3744], ["N", 0.5, 0.3333, 0.3744], ["N", 0.6667, 0.6667, 0.3744], ["N", 0.8333, 1.0, 0.3744], ["N", 0.6667, 0.1667, 0.3744], ["N", 0.8333, 0.5, 0.3744], ["N", 0.0, 0.8333, 0.3744], ["N", 1.0, 0.3333, 0.3744], ["H", 0.3333, 1.0, 0.352], ["H", 0.1667, 0.1667, 0.352], ["H", 0.3333, 0.5, 0.352], ["H", 0.5, 0.8333, 0.352], ["H", 0.6667, 0.6667, 0.352], ["H", 0.6667, 0.1667, 0.352], ["H", 0.8333, 0.5, 0.352], ["H", 0.0, 0.8333, 0.352], ["H", 1.0, 0.3333, 0.352], ["Ga", 0.9977, 0.4983, 0.0006], ["Ga", 0.165, 0.8317, 0.0007], ["Ga", 0.0076, 0.0005, 0.9998], ["Ga", 0.1645, 0.328, 0.0002], ["Ga", 0.3365, 0.6694, 0.9987], ["Ga", 0.3331, 0.1708, 0.9991], ["Ga", 0.4991, 0.5029, 0.0063], ["Ga", 0.6654, 0.8411, 0.9977], ["Ga", 0.4916, 0.9974, 0.9993], ["Ga", 0.6687, 0.3345, 0.0015], ["Ga", 0.8353, 0.6715, 0.9983], ["Ga", 0.8331, 0.1663, 0.0003], ["N", 0.1661, 0.6641, 0.0133], ["N", 0.3296, 0.0023, 0.0139], ["N", 0.1701, 0.1665, 0.0157], ["N", 0.3308, 0.4997, 0.0141], ["N", 0.4994, 0.8378, 0.0146], ["N", 0.5031, 0.3365, 0.0142], ["N", 0.6666, 0.6722, 0.0128], ["N", 0.8383, 0.002, 0.0128], ["N", 0.6616, 0.1632, 0.0137], ["N", 0.8322, 0.5033, 0.0142], ["N", 0.0007, 0.8314, 0.0149], ["N", 0.9999, 0.3332, 0.0144], ["Ga", 0.1668, 0.6663, 0.0566], ["Ga", 0.3327, 0.0003, 0.0568], ["Ga", 0.1669, 0.1661, 0.0574], ["Ga", 0.3311, 0.5, 0.0574], ["Ga", 0.5002, 0.8343, 0.0567], ["Ga", 0.5, 0.3321, 0.0578], ["Ga", 0.6689, 0.6696, 0.0569], ["Ga", 0.8345, 0.0004, 0.0562], ["Ga", 0.6655, 0.165, 0.0568], ["Ga", 0.8337, 0.5014, 0.0569], ["Ga", 0.0005, 0.8334, 0.0571], ["Ga", 0.0001, 0.3332, 0.057], ["N", 0.0, 0.5, 0.0712], ["N", 0.1667, 0.8333, 0.0712], ["N", 0.0, 0.0, 0.0712], ["N", 0.1667, 0.3333, 0.0712], ["N", 0.3333, 0.6667, 0.0712], ["N", 0.3333, 0.1667, 0.0712], ["N", 0.5, 0.5, 0.0712], ["N", 0.6667, 0.8333, 0.0712], ["N", 0.5, 0.0, 0.0712], ["N", 0.6667, 0.3333, 0.0712], ["N", 0.8333, 0.6667, 0.0712], ["N", 0.8333, 0.1667, 0.0712], ["Ga", 0.0, 0.5, 0.1142], ["Ga", 0.1667, 0.8333, 0.1142], ["Ga", 0.0, 0.0, 0.1142], ["Ga", 0.1667, 0.3333, 0.1142], ["Ga", 0.3333, 0.6667, 0.1142], ["Ga", 0.3333, 0.1667, 0.1142], ["Ga", 0.5, 0.5, 0.1142], ["Ga", 0.6667, 0.8333, 0.1142], ["Ga", 0.5, 0.0, 0.1142], ["Ga", 0.6667, 0.3333, 0.1142], ["Ga", 0.8333, 0.6667, 0.1142], ["Ga", 0.8333, 0.1667, 0.1142], ["N", 0.1667, 0.6667, 0.1283], ["N", 0.3333, 1.0, 0.1283], ["N", 0.1667, 0.1667, 0.1283], ["N", 0.3333, 0.5, 0.1283], ["N", 0.5, 0.8333, 0.1283], ["N", 0.5, 0.3333, 0.1283], ["N", 0.6667, 0.6667, 0.1283], ["N", 0.8333, 1.0, 0.1283], ["N", 0.6667, 0.1667, 0.1283], ["N", 0.8333, 0.5, 0.1283], ["N", 0.0, 0.8333, 0.1283], ["N", 1.0, 0.3333, 0.1283], ["Ga", 0.1667, 0.6667, 0.1713], ["Ga", 0.3333, 1.0, 0.1713], ["Ga", 0.1667, 0.1667, 0.1713], ["Ga", 0.3333, 0.5, 0.1713], ["Ga", 0.5, 0.8333, 0.1713], ["Ga", 0.5, 0.3333, 0.1713], ["Ga", 0.6667, 0.6667, 0.1713], ["Ga", 0.8333, 1.0, 0.1713], ["Ga", 0.6667, 0.1667, 0.1713], ["Ga", 0.8333, 0.5, 0.1713], ["Ga", 0.0, 0.8333, 0.1713], ["Ga", 1.0, 0.3333, 0.1713], ["N", 0.0, 0.5, 0.1854], ["N", 0.1667, 0.8333, 0.1854], ["N", 0.0, 0.0, 0.1854], ["N", 0.1667, 0.3333, 0.1854], ["N", 0.3333, 0.6667, 0.1854], ["N", 0.3333, 0.1667, 0.1854], ["N", 0.5, 0.5, 0.1854], ["N", 0.6667, 0.8333, 0.1854], ["N", 0.5, 0.0, 0.1854], ["N", 0.6667, 0.3333, 0.1854], ["N", 0.8333, 0.6667, 0.1854], ["N", 0.8333, 0.1667, 0.1854], ["Ga", 0.0, 0.5, 0.2284], ["Ga", 0.1667, 0.8333, 0.2284], ["Ga", 0.0, 0.0, 0.2284], ["Ga", 0.1667, 0.3333, 0.2284], ["Ga", 0.3333, 0.6667, 0.2284], ["Ga", 0.3333, 0.1667, 0.2284], ["Ga", 0.5, 0.5, 0.2284], ["Ga", 0.6667, 0.8333, 0.2284], ["Ga", 0.5, 0.0, 0.2284], ["Ga", 0.6667, 0.3333, 0.2284], ["Ga", 0.8333, 0.6667, 0.2284], ["Ga", 0.8333, 0.1667, 0.2284], ["N", 0.1667, 0.6667, 0.2425], ["N", 0.3333, 1.0, 0.2425], ["N", 0.1667, 0.1667, 0.2425], ["N", 0.3333, 0.5, 0.2425], ["N", 0.5, 0.8333, 0.2425], ["N", 0.5, 0.3333, 0.2425], ["N", 0.6667, 0.6667, 0.2425], ["N", 0.8333, 1.0, 0.2425], ["N", 0.6667, 0.1667, 0.2425], ["N", 0.8333, 0.5, 0.2425], ["N", 0.0, 0.8333, 0.2425], ["N", 1.0, 0.3333, 0.2425], ["H", 0.3333, 1.0, 0.2649], ["H", 0.1667, 0.1667, 0.2649], ["H", 0.3333, 0.5, 0.2649], ["H", 0.5, 0.8333, 0.2649], ["H", 0.6667, 0.6667, 0.2649], ["H", 0.6667, 0.1667, 0.2649], ["H", 0.8333, 0.5, 0.2649], ["H", 0.0, 0.8333, 0.2649], ["H", 1.0, 0.3333, 0.2649], ["O", 0.1413, 0.6457, 0.713], ["O", 0.548, 0.4837, 0.7105], ["O", 0.9217, 0.203, 0.8054], ["O", 0.9293, 0.9953, 0.8397], ["O", 0.9988, 0.6798, 0.906], ["O", 0.8131, 0.3691, 0.8594], ["P", 0.8282, 0.4784, 0.6681], ["Hf", 0.9944, 0.8216, 0.9307], ["O", 0.2902, 0.992, 0.6955], ["Hf", 0.7684, 0.0019, 0.8102], ["O", 0.8226, 0.1283, 0.6587], ["O", 0.3736, 0.6906, 0.9604], ["Hf", 0.4336, 0.1097, 0.8272], ["O", 0.4126, 0.0232, 0.7541], ["O", 0.7402, 0.7316, 0.8948], ["O", 0.1499, 0.8884, 0.7491], ["O", 0.8681, 0.6575, 0.8522], ["Hf", 0.512, 0.2776, 0.9256], ["O", 0.3073, 0.5171, 0.7105], ["P", 0.8295, 0.6407, 0.8197], ["O", 0.9462, 0.8065, 0.7122], ["O", 0.9505, 0.6145, 0.7525], ["O", 0.3608, 0.1946, 0.6588], ["Hf", 0.1346, 0.346, 0.8071], ["O", 0.6849, 0.3269, 0.9595], ["Hf", 0.3545, 0.312, 0.8594], ["O", 0.8529, 0.7068, 0.9595], ["O", 0.6246, 0.486, 0.9158], ["O", 0.2803, 0.648, 0.6553], ["O", 0.353, 0.4219, 0.8232], ["Hf", 0.9964, 0.4661, 0.7451], ["O", 0.2411, 0.9919, 0.9233], ["O", 0.5197, 0.2053, 0.6997], ["O", 0.1656, 0.2898, 0.9623], ["O", 0.9514, 0.4644, 0.9607], ["O", 0.6871, 0.6271, 0.8145], ["O", 0.4357, 0.9924, 0.9585], ["O", 0.2614, 0.9919, 0.7969], ["O", 0.3043, 0.2214, 0.7086], ["O", 0.4199, 0.9364, 0.8382], ["P", 0.3023, 0.9101, 0.9386], ["Hf", 0.369, 0.6094, 0.7539], ["O", 0.1104, 0.7986, 0.6577], ["O", 0.6588, 0.881, 0.9596], ["O", 0.5842, 0.3582, 0.7524], ["P", 0.0586, 0.3033, 0.8813], ["O", 0.5063, 0.2749, 0.8529], ["Hf", 0.984, 0.5712, 0.871], ["O", 0.8051, 0.4374, 0.6997], ["O", 0.5247, 0.7794, 0.7366], ["O", 0.3775, 0.6641, 0.8531], ["O", 0.8258, 0.3231, 0.7667], ["O", 0.4502, 0.4861, 0.7597], ["Hf", 0.115, 0.8074, 0.7003], ["Hf", 0.9057, 0.7588, 0.7539], ["O", 0.9443, 0.7799, 0.8027], ["O", 0.9711, 0.0131, 0.6573], ["P", 0.2753, 0.9184, 0.7684], ["Hf", 0.8288, 0.3258, 0.8158], ["O", 0.3706, 0.2166, 0.9595], ["Hf", 0.1769, 0.1657, 0.9341], ["O", 0.6773, 0.1068, 0.7226], ["O", 0.5498, 0.1547, 0.9031], ["O", 0.8189, 0.9145, 0.7716], ["O", 0.1347, 0.711, 0.8473], ["O", 0.9712, 0.4936, 0.6565], ["O", 0.1387, 0.2945, 0.8541], ["Hf", 0.5121, 0.635, 0.83], ["O", 0.0623, 0.9978, 0.962], ["P", 0.8327, 0.9932, 0.6695], ["O", 0.6586, 0.0278, 0.7768], ["O", 0.8229, 0.9873, 0.7025], ["O", 0.8129, 0.5994, 0.6568], ["O", 0.7069, 0.8635, 0.6561], ["O", 0.0662, 0.4429, 0.8832], ["O", 0.1243, 0.2782, 0.9077], ["O", 0.5271, 0.5291, 0.8701], ["O", 0.7146, 0.3377, 0.6521], ["Hf", 0.0863, 0.005, 0.8167], ["O", 0.8218, 0.329, 0.9156], ["O", 0.494, 0.5055, 0.6542], ["O", 0.6692, 0.8423, 0.8407], ["O", 0.1726, 0.8116, 0.9591], ["O", 0.7031, 0.6234, 0.751], ["P", 0.6019, 0.5949, 0.8995], ["O", 0.2477, 0.1089, 0.8438], ["Hf", 0.8175, 0.935, 0.8787], ["P", 0.3656, 0.1471, 0.6912], ["O", 0.823, 0.1997, 0.9606], ["O", 0.8317, 0.5145, 0.8073], ["O", 0.6699, 0.9672, 0.8977], ["O", 0.9071, 0.1749, 0.8799], ["O", 0.997, 0.3654, 0.7099], ["Hf", 0.7023, 0.9457, 0.7414], ["O", 0.1624, 0.4668, 0.7676], ["O", 0.1886, 0.36, 0.6604], ["O", 0.506, 0.6307, 0.917], ["O", 0.0417, 0.452, 0.8209], ["O", 0.2728, 0.785, 0.7786], ["Hf", 0.6698, 0.1719, 0.6827], ["O", 0.3439, 0.8363, 0.9163], ["O", 0.5367, 0.0314, 0.6577], ["O", 0.4221, 0.6779, 0.7962], ["O", 0.1266, 0.163, 0.7942], ["O", 0.3504, 0.2676, 0.9039], ["Hf", 0.3705, 0.4084, 0.6858], ["P", 0.827, 0.3314, 0.9484], ["Hf", 0.2998, 0.7436, 0.8263], ["O", 0.7067, 0.12, 0.8382], ["Hf", 0.1525, 0.5091, 0.6843], ["O", 0.98, 0.9709, 0.9064], ["P", 0.5734, 0.4846, 0.7433], ["Hf", 0.7147, 0.1749, 0.881], ["O", 0.5943, 0.2149, 0.8004], ["Hf", 0.5099, 0.8063, 0.9305], ["Hf", 0.6183, 0.193, 0.7581]]}, "definitions": "The barrier for holes is the channel's valence edge less the insulator's, and that for electrons is the insulator's conduction edge less the channel's. By our own rule, the glass's valence edge passes over one filled level for every 20 anions, which in oxides usually puts it 0.2 to 0.7 eV under the highest, and with nitrogen can put it further. Its conduction edge passes over up to as many empty levels that are spread over fewer than ten atoms.", "run_times": ["r²SCAN and HSE06 on the channel's crystal (4 atoms): 11 s on 16 vCPUs (Intel Xeon).", "melt, quench and vibrations of the glass with PET-MAD, 6 runs (104 atoms): 1,582 to 1,997 s each on 4 vCPUs (AMD EPYC).", "r²SCAN relaxation of the glass in the DFT code, 6 runs (104 atoms): 281 to 667 s each on 16 vCPUs (AMD EPYC, Intel Xeon).", "levels of the glass in the DFT code, once with HSE06 and twice with dielectric-dependent PBE0, 6 runs (104 atoms): 395 to 1,050 s each on 16 vCPUs (AMD EPYC, Intel Xeon).", "melt and quench of the insulator on the channel with PET-MAD, 10 runs (284 atoms): 604 to 2,083 s each on 16 vCPUs (AMD EPYC, Intel Xeon).", "r²SCAN relaxation of the stack in the DFT code, 10 runs (374 atoms): 382 to 933 s each on 16 vCPUs (AMD EPYC, Intel Xeon)."]}